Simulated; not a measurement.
{"formula": "GaTe", "space_group": "C2/m", "property": "Bader charges", "method": {"name": "r²SCAN+rVV10, with Bader's analysis of the density", "program": "our DFT code", "known_error": "In our tests on over 100 crystals, our DFT code's and VASP's mean charges of an element differed by 0.01 e in the median, and by about 0.3 e at most, in perchlorates, where our DFT code's match a calculation with all the electrons."}, "notes": ["A Bader charge is not an oxidation state: in a salt it's usually smaller, and in an alloy it also counts how the atoms share the space.", "Our own script averages the atoms' charges, and gives any maximum of the density on a bond between two like atoms of a non-metal or metalloid to those atoms.", "The values leave out spin–orbit coupling.", "The remaining notes are on the crystal's structure and ground state.", "The gap in r²SCAN+rVV10 is typically 20 to 30% too narrow, by our tests."], "values": {"mean_charges_e": {"Ga": 0.49, "Te": -0.49}, "mean_basin_volumes_Å3": {"Ga": 19.2, "Te": 41.7}}, "structure": {"cell": {"a": 17.595, "b": 4.084, "c": 10.542, "beta": 105.27}, "sites": [["Ga", "4i", 0.0629, 0, 0.0825], ["Ga", "4i", 0.2604, 0, 0.6987], ["Ga", "4i", 0.3623, 0, 0.5829], ["Te", "4i", 0.0409, 0, 0.3254], ["Te", "4i", 0.3395, 0, 0.3248], ["Te", "4i", 0.345, 0, 0.9481]], "relaxed_in": "r²SCAN+rVV10", "starting_structure": "a measured one from the Crystallography Open Database"}, "ground_state": {"method": "r²SCAN+rVV10", "program": "our DFT code", "energy_above_hull_meV_per_atom": 0, "magnetic_order": "none"}, "run_times": {"this_property": ["Our DFT code, r²SCAN+rVV10 single point with Bader charges (12 atoms, 120 k-points): 16 s on 16 vCPUs (AMD EPYC)."]}}